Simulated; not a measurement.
{"formula": "Ga3Al11", "space_group": "Immm", "property": "relaxed structure and formation energy", "method": {"name": "r²SCAN", "program": "dft", "known_error": "On alloys and other crystals with few anions or none in our tests, it missed measured formation enthalpies by 0.05 eV per atom and volumes by 1.5% on average. Its competing phases and elements may have used any of our builds. Put on one zero, their energies agreed within 0.13 meV per atom in nine of ten, but about one magnetic run in fifty ended in another state."}, "notes": ["A learned potential took the relaxation's first steps, and DFT finished it. No distortion of lower symmetry was looked for, except any that an order of spins or orbitals brings, so the crystal may be unstable against one.", "The hull is built from a list of measured and predicted phases of these elements, in the same method. Most of those were relaxed by a learned potential and then loosely by DFT, which in a few left the potential's cell as it was.", "The states at the Fermi level are averaged over about 0.1 eV.", "A label such as Ga1 counts that element's sites, in the structure's order.", "The formation energy is relative to α-Ga and fcc Al.", "Our list of phases has no other structure of this formula, so none was compared."], "structure": {"cell": {"a": 3.803, "b": 11.081, "c": 11.757}, "sites": [["Ga", "2a", 0, 0, 0], ["Ga", "4i", 0, 0, 0.3089], ["Al", "2d", 0.5, 0, 0.5], ["Al", "4h", 0, 0.1707, 0.5], ["Al", "8l", 0, 0.3035, 0.1665], ["Al", "8l", 0, 0.3776, 0.3792]], "relaxed_in": "r²SCAN", "before_relaxation": {"source": "a calculated one from the Alexandria database", "space_group": "Immm", "cell": {"a": 3.809, "b": 11.226, "c": 11.871}, "sites": [["Ga", "2a", 0, 0, 0], ["Ga", "4i", 0, 0, 0.2961], ["Al", "2d", 0.5, 0, 0.5], ["Al", "4h", 0, 0.17, 0.5], ["Al", "8l", 0, 0.3018, 0.1661], ["Al", "8l", 0, 0.3771, 0.3785]]}}, "values": {"formation_energy_eV_per_atom": 0.145, "energy_above_hull_meV_per_atom": 145, "cohesive_energy_eV_per_atom": 3.29, "band_gap_eV": 0.0, "states_at_fermi_level_per_eV_per_atom": 0.35, "unenhanced_sommerfeld_coefficient_mJ_per_K2_per_mol_of_atoms": 0.83, "density_g_per_cm3": 3.39, "volume_Å3_per_atom": 17.7, "magnetic_order": "none", "dimensions_of_bonding": 3, "is_polar": false, "nearest_neighbours_Å": {"Al–Al": 2.63, "Ga–Al": 2.73}, "neighbours": {"Ga1": "8 Al at 2.73 Å [distorted cube]", "Ga2": "12 Al (4 at 2.91, 4 at 2.94 and 4 at 3.22 Å)", "Al1": "8 Al (4 at 2.68 and 4 at 2.93 Å) and 4 Ga at 2.94 Å [cuboctahedron]", "Al2": "8 Al (2 at 2.68, 2 at 2.70 and 4 at 2.74 Å) and 2 Ga at 2.94 Å", "Al3": "8 Al at 2.63 to 2.98 Å and 2 Ga at 2.91 Å", "Al4": "6 Al at 2.63 to 2.84 Å and 4 Ga (2 at 2.73 and 2 at 3.22 Å)"}, "shortest_distances_of_other_pairs_Å": {"Ga–Ga": 3.63}, "lowest_mixture_of_other_formulas": [{"formula": "Al", "share_of_atoms": 0.786}, {"formula": "Ga", "share_of_atoms": 0.214}], "energy_above_that_mixture_meV_per_atom": 145}, "notes_on_the_results": {"notes": ["No moments survive from a start with parallel spins."]}, "run_times": {"relaxation_and_ground_state": ["The learned potential PET-MAD, first guess at the structure, which DFT may not use (14 atoms): 11 s on 4 vCPUs (Intel Xeon).", "r²SCAN single point, 3 runs (14 atoms): from 7 s (135 k-points, light settings) to 13 s (135 k-points, spin-polarised, light settings) on 4 vCPUs (AMD EPYC), summing to 30 s.", "r²SCAN relaxation, 2 runs (14 atoms): 7 s (160 k-points, 9 steps) and 11 s (375 k-points, 5 steps) on 16 vCPUs (AMD EPYC).", "r²SCAN single point with band energies (14 atoms, 180 k-points, bands at 166 k-points): 9 s on 16 vCPUs (AMD EPYC).", "Together these used 9.9 vCPU-minutes."]}}